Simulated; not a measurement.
{"formula": "AgAlGeTe4", "space_group": "I-4", "property": "Seebeck coefficient against doping and temperature", "of": {"carriers": "electrons"}, "method": {"name": "Boltzmann equation at a constant relaxation time, on r²SCAN's bands with spin–orbit coupling and without rVV10", "program": "The DFT code and BoltzTraP2 26.3.1", "known_error": "In our tests on 18 doped crystals with gaps under 1 eV in r²SCAN, it missed 76 measured coefficients by 24 μV/K in the median, and nine in ten by under 100."}, "notes": ["BoltzTraP2 interpolated the bands from 146 k-points that symmetry leaves distinct, and misses further points near the edges by about 2 meV.", "The undoped values hang on the gap, and the coefficient above all on the assumption that electrons and holes have the same relaxation time. At 300 K they hold only for a perfect crystal, since a real one's defects can outnumber so few carriers.", "Each mass is that of one parabolic band with as many electrons and the same conductivity or Seebeck coefficient. Those are of the electrons alone, and count the undoped crystal's own among them.", "The values without an axis are for grains of all orientations side by side.", "While one sign of carrier conducts, the coefficient depends on how the relaxation time changes with energy, and not on its length. The second set of values has scattering in proportion to the density of states, which in doped crystals missed measurements by more, nearly always falling short, and sometimes had the wrong sign.", "Doping only moves the Fermi level in the static crystal's bands, which is crude at 10²¹ per cm³. Phonon drag and polarons are left out, and whether the crystal can be so doped or so heated isn't calculated.", "The remaining notes are on the crystal's structure and ground state.", "r²SCAN+rVV10 puts Cu's and Ag's filled d levels too high, so such a compound's gap is typically 0.6 to 1.1 eV too narrow, and can close.", "With spin–orbit coupling a gap in r²SCAN+rVV10 is usually too narrow, so it needn't be nearer the real one than the gap without."], "caution": "Some of these results are doubtful; see the notes after them.", "values": {"net_doping_per_cm3": [1e+18, 1e+19, 1e+20, 1e+21], "seebeck_coefficient_microvolt_per_K": {"300 K": [-380, -192, -60, -36], "600 K": [-437, -280, -114, -62], "900 K": [-121, -304, -165, -82]}, "seebeck_coefficient_with_scattering_by_density_of_states_microvolt_per_K": {"300 K": [-327, -144, -26, 31], "600 K": [-378, -221, -58, 39], "900 K": [-170, -246, -91, 33]}, "seebeck_coefficient_by_axis_microvolt_per_K": {"a": {"300 K": [-381, -193, -60, -37], "600 K": [-426, -279, -113, -64], "900 K": [-66, -294, -163, -83]}, "c": {"300 K": [-380, -192, -61, -35], "600 K": [-451, -281, -116, -61], "900 K": [-206, -317, -167, -81]}}, "conductivity_over_relaxation_time_1e18_per_ohm_m_s": {"300 K": [0.065, 0.63, 5.3, 25], "600 K": [0.062, 0.57, 4.9, 24], "900 K": [0.21, 0.53, 4.3, 23]}, "conductivity_over_relaxation_time_by_axis_1e18_per_ohm_m_s": {"a": {"300 K": [0.055, 0.54, 4.5, 20], "600 K": [0.052, 0.48, 4.2, 20], "900 K": [0.19, 0.45, 3.6, 19]}, "c": {"300 K": [0.085, 0.83, 7.0, 35], "600 K": [0.08, 0.75, 6.5, 34], "900 K": [0.24, 0.69, 5.8, 31]}}, "undoped_seebeck_coefficient_microvolt_per_K": {"300 K": 77, "600 K": -33, "900 K": -36}, "undoped_seebeck_coefficient_with_scattering_by_density_of_states_microvolt_per_K": {"300 K": 305, "600 K": -32, "900 K": -117}, "undoped_seebeck_coefficient_by_axis_microvolt_per_K": {"a": {"300 K": 239, "600 K": 50, "900 K": 22}, "c": {"300 K": -277, "600 K": -184, "900 K": -134}}, "undoped_conductivity_over_relaxation_time_1e18_per_ohm_m_s": {"300 K": 6.2e-05, "600 K": 0.02, "900 K": 0.2}, "undoped_conductivity_over_relaxation_time_by_axis_1e18_per_ohm_m_s": {"a": {"300 K": 6.3e-05, "600 K": 0.02, "900 K": 0.18}, "c": {"300 K": 5.8e-05, "600 K": 0.022, "900 K": 0.22}}, "undoped_carriers_of_each_sign_per_cm3": {"300 K": 420000000000000.0, "600 K": 1.9e+17, "900 K": 2.3e+18}, "fermi_level_above_the_conduction_band_bottom_eV": {"300 K": [-0.05, 0.02, 0.17, 0.5], "600 K": [-0.16, -0.03, 0.15, 0.47], "900 K": [-0.21, -0.11, 0.11, 0.44]}, "conductivity_mass_in_electron_masses": {"300 K": [0.44, 0.45, 0.53, 1.1], "600 K": [0.49, 0.49, 0.57, 1.2], "900 K": [0.57, 0.57, 0.65, 1.2]}, "seebeck_mass_in_electron_masses": {"300 K": [0.41, 0.42, 0.44, 1.2], "600 K": [0.43, 0.43, 0.46, 1.1], "900 K": [0.47, 0.47, 0.51, 0.95]}, "highest_power_factor_over_relaxation_time_1e10_W_per_m_K2_s": {"300 K": 3.2, "600 K": 9.5, "900 K": 15}, "doping_at_that_power_factor_per_cm3": {"300 K": 1e+21, "600 K": 1e+21, "900 K": 1e+21}, "seebeck_coefficient_at_that_power_factor_microvolt_per_K": {"300 K": -36, "600 K": -62, "900 K": -82}, "with_a_coefficient_of_at_least_100_microvolt_per_K": {"highest_power_factor_over_relaxation_time_1e10_W_per_m_K2_s": {"300 K": 2.5, "600 K": 6.7, "900 K": 13}, "doping_at_that_power_factor_per_cm3": {"300 K": 2e+19, "600 K": 6e+19, "900 K": 4e+20}, "seebeck_coefficient_at_that_power_factor_microvolt_per_K": {"300 K": -136, "600 K": -142, "900 K": -100}}, "gap_of_these_bands_eV": 0.49}, "structure": {"cell": {"a": 6.124, "c": 11.541}, "sites": [["Ag", "2a", 0, 0, 0], ["Al", "2c", 0, 0.5, 0.25], ["Ge", "2b", 0, 0, 0.5], ["Te", "8g", 0.2221, 0.2534, 0.6381]], "relaxed_in": "r²SCAN+rVV10", "starting_structure": "a calculated one, made by putting other elements into a structure from the Materials Project or the Crystallography Open Database and relaxing it with the learned potential PET-OMat"}, "ground_state": {"method": "r²SCAN+rVV10", "program": "dft", "energy_above_hull_meV_per_atom": 0, "magnetic_order": "none"}, "notes_on_the_results": {"notes": ["The undoped crystal's own electrons and holes change the coefficient by 10 μV/K or more up to 10¹⁸ per cm³ at 600 K and up to 10¹⁹ at 900 K, and the second set's often at heavier doping and lower temperature too. Those values hang on the gap, and on giving electrons and holes the same relaxation time. r²SCAN usually makes a gap too narrow. HSE06 gives these bands a gap of 0.88 eV.", "The bands have a gap of 0.49 eV, against a gap of 0.72 eV without spin–orbit coupling.", "Within 0.3 eV of their bottom, the conduction bands have minima at the zone-boundary point k = (0, 0, 1) (one valley). Here k is in the reciprocal axes of the conventional cell. Valleys with a barrier of under 15 meV between them count as one.", "The highest power factor is sought among the dopings of 10¹⁷ to 10²¹ per cm³ that give the coefficient the carriers' own sign, and leave the Fermi level within 0.5 eV of the gap. At 300, 600 and 900 K it is still rising at one of those limits. At 300, 600 and 900 K its coefficient is under 100 μV/K in size, so the carriers' own conduction of heat would leave a poor thermoelectric."]}, "run_times": {"this_property": ["r²SCAN single point, 2 runs (7 atoms): 6 s (4×4×4 k-mesh) and 19 s (200 k-points) on 4 vCPUs (Intel Xeon).", "r²SCAN single point with band energies, 2 runs (7 atoms, 5×5×5 k-mesh): 12 s (bands at 6 k-points) and 19 s (bands at 97 k-points) on 4 vCPUs.", "r²SCAN+SOC single point with band energies, 4 runs (7 atoms, 5×5×5 k-mesh): from 32 s (bands at 3 k-points) to 2.1 min (bands at 101 k-points) on 4 vCPUs (Intel Xeon), summing to 5.8 min.", "BoltzTraP2, band interpolation and Boltzmann transport (7 atoms, 8 bands, 146 irreducible k-points): 12 s on 4 vCPUs (AMD EPYC).", "BoltzTraP2, band interpolation and search for valleys (7 atoms, 8 bands, 146 irreducible k-points): 11 s on 4 vCPUs (Intel Xeon).", "Together these used 28 vCPU-minutes."]}}